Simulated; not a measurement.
{"formula": "Sr2Ca(BO3)2", "space_group": "R-3m", "property": "point defect", "of": {"defect": "La on Sr's site"}, "method": {"name": "r²SCAN supercell at one k-point, searched from several starting structures in PBEsol, corrected for its size, and set against HSE06's band edges", "program": "VASP 6.6.1, with our DFT code for the band edges and the permittivity, and pydefect 0.10.1 for the correction"}, "notes": ["Charges from +1 to −1 were calculated, in a supercell of 66 atoms whose images lie 10.0 Å apart. There, at one mean-value k-point, away from Γ, VASP relaxed eleven defect structures with PBEsol, and then, with r²SCAN, the best at each charge that the defect held. A relaxation stops, often at its first step in the second functional, once it is predicted to gain under 4 meV more in the first or 8 meV in the second, and that gain is counted. One that runs out of steps may have up to 50 meV left. The size correction (after Kumagai and Oba) uses a static permittivity of 8.8 to 12.8 by axis.", "Only the nearest neighbours are listed, so longer bonds may be left out.", "The remaining notes are on the crystal's structure and ground state.", "The gap in r²SCAN is typically 20 to 30% too narrow, by our tests."], "caution": "Some of these results are doubtful; see the notes after them.", "structure": {"cell": {"a": 5.293, "c": 17.506}, "sites": [["Sr", "6c", 0, 0, 0.2103], ["Ca", "3a", 0, 0, 0], ["B", "6c", 0, 0, 0.4224], ["O", "18h", 0.1504, 0.8496, 0.5773]], "relaxed_in": "r²SCAN", "starting_structure": "a calculated one from the Open Quantum Materials Database"}, "values": {"stable_charges": null, "transition_levels": null, "formation_energy_with_fermi_level_at_valence_band_top_eV": null, "formation_energy_with_fermi_level_in_mid_gap_eV": null}, "ground_state": {"method": "r²SCAN", "program": "our DFT code", "energy_above_hull_meV_per_atom": 30, "magnetic_order": "none"}, "notes_on_the_results": {"notes": ["The band edges are HSE06's, by our DFT code, 5.2 eV apart. Aligned by the mean electrostatic potential, HSE06's valence-band top lies 0.80 eV below r²SCAN's, and its conduction-band bottom 0.25 eV above r²SCAN's, whose gap is 4.17 eV with the supercell's settings. Unless it is said below, a deep level stays put while those edges move, so its depth changes by that edge's shift.", "The defect's levels aren't settled, since at a charge of −1 the whole cell rearranged. Started from the same rearrangement, the perfect supercell falls by 1.16 eV in PBEsol, so at the search's rough settings the crystal itself isn't stable.", "The study goes on without counting those runs of the defect, so none of the numbers below is settled. As the Fermi level rises through the gap, the defect's charge goes from +1 to 0. (+1/0) lies 3.91 eV above the valence-band top and 1.31 eV below the conduction-band bottom: its electron traps itself on a single La (one with 9 O neighbours). That comes from the closed shell's own orbital, counted from the band edge, which avoids the self-interaction that spreads such a carrier. This level moves with that edge, so HSE06's shift is no part of its depth.", "At a charge of +1, it has 9 O at 2.57 to 2.68 Å and 3 B at 3.08 Å, where Sr had 9 O at 2.71 Å and 3 B at 3.11 Å. At a charge of 0 the defect has the trapped electron. 99% of its orbital is on one La. The La's 9 bonds to O, of 2.57 to 2.68 Å, lengthen by between 0.07 and 0.17 Å.", "Formation energy, not settled: −0.58 eV with the Fermi level in mid-gap (−3.19 eV at the valence-band top and 0.72 eV at the conduction-band bottom), under the conditions of growth that favour the defect most, with chemical potentials, counted from the elements at 0 K, of −2.00 eV for La and −1.48 eV for Sr, in equilibrium with solid Ca₃(BO₃)₂ from the Materials Project, solid Sr₃(BO₃)₂ from the Materials Project, solid LaB₆ from the Materials Project, solid La₂₆O₂₇(BO₃)₈ from the Materials Project and solid Ca₃La₃(BO₃)₅ from the Materials Project. Where the energy is below zero, the defect would form until it had moved the Fermi level. These energies put the crystal 30 meV per atom above its competing phases of other formulas, so it is taken as level with them, which narrows the chemical potentials' range or fixes them.", "At a charge of 0 the defect can capture a hole from the valence-band top, which frees 3.91 eV. Its luminescence isn't settled, since its levels aren't, so these numbers are only for information. The atoms then move, by 2.2 amu^½ Å in mass-weighted distance, and give 1.08 eV to phonons, so the emission peaks at 2.83 eV. Of that relaxation, 0.51 eV is the correction for the cell's size, mostly for the ions' polarisation beyond it. The motion and its forces are only those within the cell. By the forces that set off that motion, the phonons' mean energy is 60 meV, and so the Huang–Rhys factor is 18. That makes the band 0.60 eV wide at half its height in the cold, and 0.66 eV at 300 K. The two states' parabolas cross 1.8 eV up, which is the classical barrier to capture without light. Any error in HSE06's gap passes into these energies.", "At a charge of −1 at least one starting structure didn't settle, or rearranged the whole cell, and is left out. Where La has a partly filled d or f shell, its levels are less sure, since r²SCAN misplaces such a shell.", "These further numbers aren't settled. Another state at a charge of −1 isn't counted, since the whole cell rearranged. If it is counted, then by r²SCAN's own states, at +1, 0 and −1, without the trapped one, (+1/−1) lies 1.24 eV below the conduction-band bottom. A rearranged cell's energy may include the 1.16 eV that the perfect supercell gains too.", "The remaining notes are on the crystal's structure and ground state.", "Another structure of this formula, one from OQMD in space group C2/m, lies 27 meV per atom below the crystal."], "on_the_method": {"known_error": "Twenty donors' levels were 0.15 eV from measured ones on average, but the seven deeper than 0.1 eV were 0.4 off and the worst 1.4; formation energies were 0.5 eV off for Schottky and Frenkel pairs, nearly all in halides, and a like calculation of neutral oxygen vacancies was 0.8 eV off."}}, "run_times": {"this_property": ["Our DFT code, r²SCAN single point (11 atoms, 108 k-points): 6 s on 4 vCPUs (AMD EPYC).", "Our DFT code, HSE06 single point with band energies (11 atoms, 50 k-points, bands at 1 k-point): 22 s on 16 vCPUs (AMD EPYC).", "Our DFT code, r²SCAN single point with band energies (11 atoms, 196 k-points, bands at 4 k-points): 11 s on 4 vCPUs (AMD EPYC).", "Our DFT code, r²SCAN DFPT Γ-point phonons, permittivity and Born charges with their ground state (11 atoms, 108 k-points, further k-points of its own for the field's response): 19 s on 16 vCPUs (AMD EPYC).", "pydefect, finite-size charge corrections, 18 runs: 2 to 4 s each on 4 vCPUs (AMD EPYC), summing to 48 s.", "Its runs, timed or not, include those on the perfect crystal, and any on an element, but not those behind its hull of competing phases."]}}